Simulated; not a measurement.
{"formula": "Ag3In(PO4)2", "space_group": "C2/m", "property": "dielectric response", "method": {"name": "r²SCAN perturbation theory, at 0 K", "program": "dft", "known_error": "In our tests against measurements, in r²SCAN, electronic permittivities under 5, in transition metals' compounds, were typically 10% off (4 crystals)."}, "notes": ["The indices and the reflectance, at normal incidence, hold well below the gap and above the vibrations, and the polarisability is by Clausius and Mossotti's relation. A single permittivity is a mean over directions, and the single index and the reflectance follow from the mean electronic permittivity. The principal indices are listed lowest first, and the birefringence is their spread.", "Tensors have x along a and y in the plane of a and b, and a Born tensor is that of the atom at its site's listed position, with a row for each direction of the field. An element's sites are numbered in the structure's order.", "The listed frequencies are harmonic, at Γ and transverse, with each degenerate set given once, and a negative one is imaginary. Stability away from Γ wasn't calculated.", "The remaining notes are on the crystal's structure and ground state.", "r²SCAN puts Cu's and Ag's filled d levels too high, so such a compound's gap is typically 0.8 to 1.5 eV too narrow, and can close."], "values": {"static_permittivity": null, "electronic_permittivity": 3.62, "ionic_permittivity": null, "refractive_index": 1.9, "principal_refractive_indices": [1.886, 1.898, 1.92], "birefringence": 0.033, "reflectance_below_the_gap": 0.097, "electronic_polarisability_Å3_per_formula_unit": 19.7, "static_permittivity_tensor": null, "electronic_permittivity_tensor": [[3.67, 0, -0.04], [0, 3.6, 0], [-0.04, 0, 3.57]], "born_charges_e": [{"site": "Ag1", "mean": 1.29, "tensor": [[1.55, 0, 0.04], [0, 0.97, 0], [0.1, 0, 1.36]]}, {"site": "Ag2", "mean": 1.39, "tensor": [[1.41, 0, -0.32], [0, 1.32, 0], [-0.27, 0, 1.44]]}, {"site": "In", "mean": 3.67, "tensor": [[3.68, 0, 0.29], [0, 3.71, 0], [-0.21, 0, 3.64]]}, {"site": "P", "mean": 3.66, "tensor": [[3.73, 0, -0.04], [0, 3.7, 0], [0.17, 0, 3.55]]}, {"site": "O1", "mean": -1.84, "tensor": [[-2.24, 0, 0.75], [0, -1.15, 0], [0.77, 0, -2.14]]}, {"site": "O2", "mean": -1.79, "tensor": [[-1.72, 0, -0.53], [0, -1.33, 0], [-0.51, 0, -2.31]]}, {"site": "O3", "mean": -1.95, "tensor": [[-1.9, -0.61, -0.01], [-0.59, -2.44, -0.18], [-0.06, -0.27, -1.52]]}], "infrared_active_frequencies_cm-1": [-23, 47, 55, 63, 72, 115, 161, 167, 204, 232, 249, 309, 427, 449, 510, 535, 601, 950, 952, 1001, 1072], "permittivity_that_each_adds": null, "other_optical_frequencies_cm-1": [-57, 33, 52, 92, 180, 189, 214, 242, 331, 426, 427, 513, 542, 602, 930, 961, 1004, 1086], "highest_polar_longitudinal_frequency_cm-1": 1147}, "structure": {"cell": {"a": 8.731, "b": 5.52, "c": 7.36, "beta": 94.56}, "sites": [["Ag", "2a", 0, 0, 0], ["Ag", "4i", 0.338, 0, 0.83], ["In", "2c", 0, 0, 0.5], ["P", "4i", 0.3385, 0, 0.2926], ["O", "4i", 0.2383, 0, 0.4528], ["O", "4i", 0.2415, 0, 0.1089], ["O", "8j", 0.0545, 0.274, 0.7032]], "relaxed_in": "r²SCAN", "starting_structure": "a calculated one from the Materials Project"}, "ground_state": {"method": "r²SCAN", "program": "dft", "energy_above_hull_meV_per_atom": 5, "magnetic_order": "none"}, "notes_on_the_results": {"notes": ["The static permittivity is too unsure to count as a result. A vibration at Γ is imaginary, at 57i cm⁻¹, so in r²SCAN the crystal would distort, unless zero-point motion or heat holds it. The ions' response holds only at a minimum. Moving the atoms along the vibration at 57i cm⁻¹ would lower the space group to P-1. From the electrons and the real vibrations alone, the static permittivity would be 14.4 along b, and from 8.45 to 12.6 in the plane of a and c, with a mean of 11.8.", "The lowest optical vibration's kinetic energy is 98% O, and the highest one's 60% O and 40% P.", "By site, the lowest vibration's kinetic energy is 76% O3 and 22% O2.", "The structure's symmetry forbids piezoelectricity."]}, "run_times": {"this_property": ["r²SCAN DFPT Γ-point phonons, permittivity and Born charges with their ground state (14 atoms, 84 k-points, further k-points of its own for the field's response): 1.8 min on 4 vCPUs (AMD EPYC)."]}}